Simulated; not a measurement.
{"formula": "VMnB4", "space_group": "P6/mmm", "property": "magnetic ground state among collinear orders", "method": {"name": "r²SCAN", "program": "dft", "known_error": "On metals of V to Ni other than oxides and halides in our tests, it told rightly whether a magnet has a net moment or is an antiferromagnet in 82 of 96, made strong magnets' net moments 14% too large on average, and gave moments to 13 of 22 that have no magnetic order. Its competing phases and elements may have used any of our builds. Put on one zero, their energies agreed within 0.13 meV per atom in nine of ten, but about one magnetic run in fifty ended in another state."}, "notes": ["The moments are spins alone, and a site's is that within a sphere whose radius is about 0.4 of its atom's shortest bond.", "Moments that are too large can reverse the polarisation's sign, as they do in iron.", "In our tests r²SCAN made most magnetic metals' net moments too large, a few by over half. A weak moment can be several times too large, and even a large one may not be real."], "caution": "Some of these results are doubtful; see the notes after them.", "values": {"magnetic_order": "ferrimagnetic", "kind_of_order_is_decided_in_this_method": true, "net_moment_μB_per_formula_unit": 2.18, "magnetisation_T": 0.55, "site_moments_μB": {"V": -0.4, "Mn": 2.61}, "spin_polarisation_at_fermi_level_percent": -45, "list_of_orders": [{"order": "parallel spins on Mn with V opposed", "energy_meV_per_magnetic_atom": 0}, {"order": "spins opposed in none of the Mn–Mn pairs at 2.98 Å, none at 5.17 Å and half at 6.04 Å", "energy_meV_per_magnetic_atom": 15.1}, {"order": "spins opposed in none of the Mn–Mn pairs at 2.98 Å, none at 5.17 Å and all at 6.04 Å", "energy_meV_per_magnetic_atom": 25}, {"order": "spins opposed in 1/3 of the Mn–Mn pairs at 2.98 Å, 2/3 at 5.17 Å and all at 6.04 Å", "energy_meV_per_magnetic_atom": 119}]}, "structure": {"cell": {"a": 2.983, "c": 6.044}, "sites": [["V", "1a", 0, 0, 0], ["Mn", "1b", 0, 0, 0.5], ["B", "4h", "1/3", "2/3", 0.2501]], "relaxed_in": "r²SCAN", "starting_structure": "a calculated one from the Open Quantum Materials Database"}, "ground_state": {"method": "r²SCAN", "program": "dft", "energy_above_hull_meV_per_atom": 24}, "notes_on_the_results": {"notes": ["By their coarse meshes of k-points, the list's energies can be several meV off.", "The polarisation is averaged over about 0.1 eV, and is negative since it favours the minority spin.", "This is the lowest state found from 13 collinear starts. The list's distances and energies, per Mn, are from rougher runs with fewer k-points, on the structure relaxed from parallel spins. With the two compared states relaxed and with the full k-points, the best other state of short period whose large spins aren't parallel (spins opposed in none of the pairs at 2.98 Å, none at 5.17 Å and all at 6.04 Å) lies 23 meV per Mn higher. An order that turns over less often, as with two layers up and two down, or unevenly, as with one spin in four, lies closer to parallel spins, at +11.5 meV per Mn with the full k-points, but isn't counted as the best other state. The list leaves out further states, from +303 up."]}}